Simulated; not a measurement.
{"material": "amorphous SiO₂/largely crystalline HfO₂ with an oxide layer of 50% C and 50% Y", "family": "dipole layers between amorphous silica and largely crystalline hafnia", "design": {"dopant": "Y", "codopant": "C", "share": 50}, "added_cations_1e14_per_cm2": {"C": 3.63, "Y": 3.63}, "method": "Learned potentials made this structure. NEP89 quenched the two films, and PET-MAD relaxed them, and then, with every mass set to 25 u, melted the middle of the stack at 5000 K, held it at 3200 K for 4.5 ps, cooled it to 1400 K in 9 ps and then to 100 K, and relaxed it. r²SCAN at 500 eV (PAW, Γ point, dipole correction) then relaxed it for up to 12 steps, towards 0.12 eV/Å. Atoms tagged 0 stayed where the potentials put them, and those tagged 2 moved as one body. The undoped stacks' and crystalline oxides' values were calculated beforehand in the DFT code, with the same PAW files. A threshold shift is the vacuum step of a blank, which is the same stack with a layer of HfO₂, less this stack's. In trials with C alone, no chain of bonds joined the silica to the hafnia in 12 of 16 cells. The shift of such a cell is that of two separate faces with the oxide between them, and not of a bonded gate stack. About half of the carbon was free CO₂.", "check_against_measurements": "This method missed its check: for six elements, differences between mean shifts were 0.32 V off, where 0.25 was allowed and predicting no change gives 0.44. That supports a large change's direction, and not its size. The other quantities are unchecked. No measured shift was compared for C. Measured with Y alone, in other stacks: −0.14 V for 0.1 nm of its oxide, and −0.22 V for 0.7 nm (Zheng et al., IEEE Transactions on Electron Devices, 2022).", "limits": "There is no silicon channel, gate metal or fixed charge, and the layer was put at the interface by hand. The potentials have no explicit long-range electrostatics. PET-MAD's energies favour large dipoles more than r²SCAN's do, so it probably exaggerates differences between layers. The slab's free faces can set its gap. The melt's height is fixed by an assumed volume for each oxide, which the added thickness mostly repeats.", "note": "This is one small glass. Its step scatters from glass to glass by 0.6 to 1.2 V, depending on the layer, so only the mean of many is a prediction. A state's shares are as the DFT code divides it among the atoms, and another division would give other shares.", "zero_of_the_shifts": "The blank only adds HfO₂ to HfO₂, which should shift nothing, yet its vacuum step lies 0.26 ± 0.05 V from that of the stack with no layer, for an unknown cause. So the zero of these shifts is unsure by about that much, and those from the blank were mostly more negative than the measured ones.", "threshold_shift_of_all_cells_V": {"mean": -0.481, "standard_error": 0.088, "cells": 124, "mean_from_the_stack_with_no_layer": -0.215}, "r2SCAN": {"vacuum_step_hafnia_less_silica_eV": -0.837, "slab_gap_eV": 4.504, "highest_filled_state_shares": {"O": 0.95, "Si": 0.0, "Hf": 0.05, "C": 0.0, "Y": 0.0}, "lowest_empty_state_shares": {"O": 0.4, "Si": 0.0, "Hf": 0.59, "C": 0.0, "Y": 0.0}, "threshold_shift_V": -0.656, "largest_force_left_eV_per_angstrom": 2.383, "dopants": {"C": {"effective_coordination_number": 2.69, "oxygen_bond_angstrom": 1.247, "share_of_its_oxygens_on_Si": 0.09, "share_of_its_oxygens_on_Hf": 0.45}, "Y": {"effective_coordination_number": 6.15, "oxygen_bond_angstrom": 2.308, "share_of_its_oxygens_on_Si": 0.28, "share_of_its_oxygens_on_Hf": 0.6}}, "Si_O_Si_bridges": 45, "oxygens_on_one_Si": 6, "O_O_bonds": 0}, "HSE06_on_that_structure": {"vacuum_step_hafnia_less_silica_eV": -0.945, "slab_gap_eV": 5.593}, "structure_from_the_learned_potentials": {"cell_angstrom": [10.5, 10.5, 30.0], "elements": "O Si Si O O Si Si O O Si O O Si O O O O O Si O O O O O O O O O Si O O Si O O O Si Si O O O Si O O O Si O O Si O O Si Si Si O Si O O O O Si O O Si Si Si O Si Si O O O O Hf Hf O Hf Hf O O O Hf Hf O O O O O O O O O O Hf O O O Hf Hf Hf O O O O O O Hf O Hf O O O O O O O O O Hf Hf Hf O O O Hf O O O Hf O O Hf Hf Hf O O Hf O O Hf O O Hf O Hf O O O O O C O O O O C O Y O C Y C O O O Y Y", "tags": "1000101111101001001100001010101011101111000010000101110001101010001001101211121122121222121222211212211122211212112222212111111212112122221111221111111111111111111111", "positions_angstrom": [[10.174, 0.2, 9.955], [2.773, 7.508, 6.251], [5.548, 6.995, 7.055], [3.584, 1.217, 7.996], [2.277, 1.64, 10.353], [3.217, 6.475, 8.762], [10.293, 4.994, 10.798], [0.614, 1.361, 12.214], [4.547, 0.201, 10.159], [5.864, 9.886, 10.71], [8.439, 2.423, 9.366], [2.497, 7.604, 7.851], [1.667, 2.487, 11.616], [8.548, 8.969, 6.093], [0.393, 4.509, 6.83], [1.588, 8.107, 12.81], [6.854, 7.806, 7.567], [10.115, 5.268, 9.193], [3.71, 1.474, 9.608], [5.557, 8.22, 10.728], [9.142, 8.653, 8.664], [6.147, 5.694, 6.294], [2.276, 0.732, 5.864], [8.913, 0.657, 7.63], [0.998, 3.922, 11.102], [10.33, 0.14, 5.486], [1.982, 10.075, 14.715], [8.212, 4.478, 7.537], [2.588, 8.903, 13.834], [4.796, 1.503, 5.714], [8.977, 4.17, 11.323], [2.027, 4.667, 6.784], [3.302, 6.724, 10.356], [4.523, 7.389, 16.65], [4.299, 2.95, 10.021], [0.05, 9.358, 9.084], [5.577, 3.911, 9.812], [3.881, 9.388, 13.016], [6.129, 10.321, 12.254], [4.647, 6.216, 12.6], [6.69, 4.342, 6.994], [7.545, 0.778, 5.37], [4.416, 7.71, 6.099], [2.776, 3.269, 6.374], [9.936, 0.429, 11.548], [5.593, 3.934, 8.136], [2.401, 5.958, 5.816], [9.656, 5.201, 7.645], [9.346, 6.672, 7.034], [8.653, 1.461, 11.761], [8.824, 0.057, 6.098], [4.814, 6.74, 11.093], [0.429, 8.061, 11.676], [0.853, 8.404, 10.131], [1.202, 10.078, 6.191], [2.55, 5.073, 8.272], [4.798, 6.534, 8.416], [10.427, 6.463, 11.577], [5.581, 5.394, 10.43], [6.364, 1.635, 6.127], [6.608, 3.14, 10.873], [6.475, 1.238, 7.709], [8.196, 2.802, 10.936], [3.366, 1.736, 6.481], [7.773, 1.135, 8.692], [0.888, 9.844, 7.782], [5.151, 10.307, 13.584], [8.456, 7.984, 7.359], [6.737, 3.186, 5.882], [5.798, 9.568, 14.87], [7.138, 0.01, 9.796], [1.851, 8.677, 5.598], [4.439, 3.654, 20.416], [4.596, 2.183, 24.204], [6.151, 9.853, 21.028], [8.139, 3.557, 20.435], [1.215, 9.202, 20.424], [2.845, 1.034, 24.628], [1.272, 4.675, 18.739], [7.843, 1.687, 20.014], [2.843, 10.1, 23.101], [6.348, 10.099, 23.099], [10.277, 6.362, 17.349], [4.596, 3.436, 22.622], [4.682, 4.639, 18.565], [6.348, 8.726, 24.569], [9.846, 8.725, 24.58], [8.107, 8.688, 22.618], [2.654, 7.685, 19.86], [2.844, 6.287, 24.63], [5.69, 7.077, 19.68], [4.596, 0.711, 22.814], [9.843, 4.845, 23.105], [8.095, 5.964, 22.81], [6.347, 1.034, 24.627], [3.777, 3.627, 15.472], [6.429, 5.857, 18.306], [4.595, 7.433, 24.201], [1.505, 6.581, 18.507], [1.088, 8.687, 22.618], [8.098, 3.438, 22.621], [1.492, 0.048, 18.865], [8.708, 2.011, 17.114], [6.545, 4.315, 14.355], [1.095, 0.714, 22.812], [2.842, 4.846, 23.108], [4.594, 5.961, 22.815], [1.135, 3.532, 20.407], [6.329, 4.376, 20.913], [6.347, 3.475, 24.576], [2.734, 2.281, 20.267], [8.098, 0.714, 22.809], [9.958, 10.102, 20.992], [7.367, 7.321, 17.241], [1.094, 3.436, 22.625], [2.841, 8.726, 24.569], [6.345, 6.286, 24.628], [8.098, 2.181, 24.203], [6.345, 4.847, 23.104], [4.77, 3.143, 17.122], [4.597, 8.686, 22.618], [5.005, 2.169, 19.156], [0.354, 4.572, 14.878], [8.0, 10.303, 20.476], [9.987, 9.692, 16.974], [10.36, 2.51, 19.134], [9.862, 4.464, 21.005], [8.097, 7.433, 24.2], [0.14, 7.894, 19.31], [9.841, 3.473, 24.579], [0.063, 0.99, 17.676], [3.485, 0.795, 19.034], [1.092, 7.434, 24.202], [2.814, 4.736, 20.979], [9.842, 6.282, 24.63], [9.846, 10.095, 23.103], [9.845, 1.03, 24.63], [1.093, 5.962, 22.814], [4.602, 8.522, 20.414], [8.02, 4.695, 18.742], [8.214, 4.638, 15.799], [9.237, 8.093, 17.766], [2.845, 3.476, 24.58], [1.095, 2.18, 24.207], [9.931, 9.356, 12.104], [6.084, 4.893, 16.447], [8.07, 9.101, 19.014], [2.185, 5.459, 13.784], [3.031, 10.023, 20.939], [1.274, 5.014, 14.328], [7.27, 0.341, 17.136], [2.39, 6.839, 16.732], [3.2, 7.711, 14.886], [3.511, 1.498, 17.147], [7.504, 1.552, 16.988], [2.641, 2.867, 12.855], [9.866, 4.149, 17.264], [4.622, 9.641, 18.721], [6.997, 4.605, 15.491], [4.471, 4.199, 13.453], [3.396, 7.338, 16.102], [4.593, 1.265, 14.022], [6.573, 2.382, 16.699], [0.804, 2.212, 16.422], [5.983, 9.096, 16.879], [2.617, 1.639, 14.942]]}, "structure_after_r2SCAN": {"cell_angstrom": [10.5, 10.5, 30.0], "elements": "O Si Si O O Si Si O O Si O O Si O O O O O Si O O O O O O O O O Si O O Si O O O Si Si O O O Si O O O Si O O Si O O Si Si Si O Si O O O O Si O O Si Si Si O Si Si O O O O Hf Hf O Hf Hf O O O Hf Hf O O O O O O O O O O Hf O O O Hf Hf Hf O O O O O O Hf O Hf O O O O O O O O O Hf Hf Hf O O O Hf O O O Hf O O Hf Hf Hf O O Hf O O Hf O O Hf O Hf O O O O O C O O O O C O Y O C Y C O O O Y Y", "tags": "1000101111101001001100001010101011101111000010000101110001101010001001101211121122121222121222211212211122211212112222212111111212112122221111221111111111111111111111", "positions_angstrom": [[10.148, 0.199, 9.949], [2.773, 7.508, 6.251], [5.548, 6.995, 7.055], [3.584, 1.217, 7.996], [2.104, 1.668, 10.058], [3.217, 6.475, 8.762], [10.183, 5.035, 10.789], [0.697, 1.35, 12.139], [4.442, 0.222, 10.175], [5.79, 9.93, 10.684], [8.478, 2.393, 9.39], [2.497, 7.604, 7.851], [1.617, 2.512, 11.353], [8.548, 8.969, 6.093], [0.393, 4.509, 6.83], [1.551, 8.212, 12.778], [6.854, 7.806, 7.567], [10.115, 5.268, 9.193], [3.648, 1.492, 9.568], [5.508, 8.268, 10.704], [9.142, 8.653, 8.664], [6.147, 5.694, 6.294], [2.276, 0.732, 5.864], [8.913, 0.657, 7.63], [0.867, 3.933, 11.05], [10.33, 0.14, 5.486], [1.532, 9.965, 14.918], [8.212, 4.478, 7.537], [2.372, 9.019, 13.936], [4.796, 1.503, 5.714], [8.856, 4.235, 11.282], [2.027, 4.667, 6.784], [3.294, 6.726, 10.358], [4.868, 6.714, 15.822], [4.215, 2.964, 9.985], [0.05, 9.358, 9.084], [5.525, 3.888, 9.784], [3.502, 10.05, 13.237], [5.972, 10.386, 12.228], [4.736, 6.353, 12.621], [6.69, 4.342, 6.994], [7.545, 0.778, 5.37], [4.416, 7.71, 6.099], [2.776, 3.269, 6.374], [9.925, 0.447, 11.537], [5.593, 3.934, 8.136], [2.401, 5.958, 5.816], [9.656, 5.201, 7.645], [9.346, 6.672, 7.034], [8.68, 1.502, 11.788], [8.824, 0.057, 6.098], [4.81, 6.769, 11.09], [0.38, 8.089, 11.669], [0.842, 8.409, 10.136], [1.202, 10.078, 6.191], [2.55, 5.073, 8.272], [4.798, 6.534, 8.416], [10.361, 6.495, 11.581], [5.504, 5.343, 10.47], [6.364, 1.635, 6.127], [6.55, 3.043, 10.743], [6.475, 1.238, 7.709], [8.144, 2.813, 10.944], [3.366, 1.736, 6.481], [7.773, 1.135, 8.692], [0.888, 9.844, 7.782], [5.146, 10.525, 13.636], [8.456, 7.984, 7.359], [6.737, 3.186, 5.882], [5.779, 9.617, 14.782], [7.087, 0.031, 9.803], [1.851, 8.677, 5.598], [4.41, 3.064, 19.394], [4.566, 1.621, 23.16], [6.173, 9.32, 19.952], [8.045, 3.156, 19.472], [1.154, 8.573, 19.426], [2.814, 0.473, 23.584], [1.294, 3.895, 17.726], [8.005, 1.317, 19.146], [2.812, 9.538, 22.056], [6.318, 9.537, 22.054], [10.466, 5.696, 16.406], [4.565, 2.874, 21.578], [4.769, 3.944, 17.514], [6.317, 8.164, 23.524], [9.815, 8.163, 23.536], [8.076, 8.126, 21.573], [2.684, 7.058, 18.984], [2.813, 5.725, 23.585], [5.709, 6.598, 18.472], [4.565, 0.149, 21.769], [9.813, 4.283, 22.06], [8.065, 5.402, 21.765], [6.316, 0.472, 23.583], [3.498, 3.467, 14.947], [6.376, 5.227, 17.163], [4.565, 6.872, 23.156], [1.539, 5.824, 17.729], [1.057, 8.126, 21.573], [8.067, 2.876, 21.576], [1.523, -0.731, 17.801], [8.853, 1.166, 16.255], [6.834, 3.678, 13.228], [1.064, 0.153, 21.767], [2.812, 4.285, 22.063], [4.564, 5.399, 21.77], [1.111, 2.771, 19.372], [6.229, 3.925, 19.918], [6.316, 2.914, 23.531], [2.793, 1.628, 19.436], [8.067, 0.152, 21.764], [9.887, 9.504, 19.906], [7.492, 6.602, 16.148], [1.064, 2.874, 21.58], [2.811, 8.165, 23.524], [6.315, 5.724, 23.583], [8.067, 1.619, 23.158], [6.315, 4.286, 22.06], [4.8, 2.376, 16.125], [4.566, 8.124, 21.573], [4.994, 1.518, 18.164], [0.477, 4.342, 14.089], [7.963, 9.82, 19.253], [9.709, 9.019, 16.195], [10.681, 1.582, 18.005], [9.883, 3.844, 19.917], [8.066, 6.872, 23.156], [0.137, 7.086, 18.506], [9.811, 2.912, 23.534], [0.317, 0.222, 16.401], [3.414, 0.192, 18.134], [1.062, 6.873, 23.157], [2.775, 4.143, 19.9], [9.812, 5.72, 23.585], [9.815, 9.534, 22.058], [9.815, 0.468, 23.585], [1.062, 5.4, 21.769], [4.56, 7.889, 19.436], [7.976, 4.124, 17.675], [8.354, 3.878, 14.838], [9.265, 7.292, 16.917], [2.815, 2.914, 23.536], [1.064, 1.619, 23.162], [9.883, 9.382, 12.098], [6.144, 4.124, 15.276], [7.984, 8.145, 18.164], [2.257, 5.547, 13.222], [2.986, 9.429, 19.933], [1.382, 4.935, 13.676], [7.283, -0.096, 17.214], [2.67, 6.416, 16.144], [3.322, 7.89, 14.679], [3.231, 1.068, 16.323], [7.619, 0.91, 16.462], [2.815, 2.838, 12.378], [9.972, 3.43, 16.323], [4.536, 9.045, 17.766], [7.181, 3.88, 14.422], [4.54, 4.188, 13.207], [3.626, 6.991, 15.58], [4.879, 1.578, 14.139], [6.739, 1.605, 15.937], [0.64, 1.907, 15.314], [6.254, 8.504, 16.517], [2.412, 1.587, 14.201]]}, "run_times": ["melt and quench of 2 cells with the learned potential PET-MAD, 64 runs (166 atoms): 2,106 to 6,745 s each on 4 vCPUs (AMD EPYC, Intel Xeon).", "r²SCAN relaxation, 125 runs (166 atoms): 161 to 999 s each on 16 vCPUs (AMD EPYC, Intel Xeon).", "HSE06 single point, 4 runs (166 atoms): 435 to 1,223 s each on 16 vCPUs (AMD EPYC, Intel Xeon)."]}